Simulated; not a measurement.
{"subject": "A step of wet etching: the Si–N bond of Si(OSiH₃)₂(NH₂)–NHSiH₃, attacked in water by OH⁻ with N(CH₃)₄⁺, with 3 further water molecules", "context": "The cluster is a free molecule that stands for one site of silicon oxynitride, with no lattice to hold it. The etchant is met in concentrated TMAH. Clusters and etchants are crossed systematically, so this needn't be a workable etch, and one step's rate isn't a film's etch rate.", "cluster_smiles": "N[Si:1](O[SiH3])(O[SiH3])[NH:2][SiH3]", "etchant_smiles": "[OH-:3].C[N+](C)(C)C", "numbered_atoms": "1 is the centre, 2 leaves it, and 3 or an atom like it attacks. Protons on N, O, S and halogens are free to move, so the names are of the starting forms.", "total_charge": 0, "method": {"search": "A learned potential (OrbMol-v2), with a correction for the solvent that we fitted to DFT, searched at random for the complexes, intermediates and saddles, with protons passing directly or by way of the other molecules. It kept only paths on which the named etchant breaks the named bond, though a water may bind the centre too, and which leave the cluster's other bonds whole. So an attack by another of the molecules, on another bond or on a capping group may be faster. Most of that search ran on a quicker network that we taught to copy the potential, which then refined the lowest. All structures are closed shells, so no path by way of radicals, or of the solid's own electrons and holes, was searched.", "structures_and_vibrations": "B3LYP-D4 in PySCF, in a C-PCM continuum of water with SMD's radii (but at least 2 Å for metals), then converged the lowest candidates, followed each saddle downhill to both its ends by relaxations in short steps, and gave the vibrations, by differences of its forces. Its basis is def2-SVP on H to F, and def2-TZVP on heavier atoms without the main groups' f functions, with diffuse functions on N, chalcogens and halogens. Every structure, vibration and energy here is from DFT or beyond. ", "energies": "Final energies are single points by PySCF, in the def2-TZVPD basis with density fitting, in SMD's continuum of water at 25 °C, with SMD18's radii for Br and I and at least 2 Å for each metal. Elements past Kr have def2's scalar-relativistic core potentials, and there is no other relativity, no spin–orbit coupling and no counterpoise correction. The second continuum is C-PCM, with 1.2 times the van der Waals radii (1.32 Å for H, and at least 2.4 Å for metals) and no surface tensions. The values in a vacuum are on the same structures. There most ions with two or more negative charges don't bind their last electrons, which only the basis holds in. CCSD(T) is a composite estimate of its basis limit in a vacuum, with ωB97M-V's solvation energy added: Hartree–Fock in quadruple zeta, MP2's correlation extrapolated from triple and quadruple zeta (both by PySCF), and Psi4's DLPNO-CCSD(T) less its local MP2 in triple zeta, with its normal cut-offs, but for a tight one on pairs and looser ones on triples. The bases are jun-cc-pV(n+d)Z for H, B to F and Al to Cl, cc-pwCVnZ for the d block, and aug-cc-pwCVnZ less its highest diffuse shell for the heavier p block, with core potentials from Cu on. The d block's outer cores and the heavier p block's d shells are correlated, and other cores are frozen. On 14 small reactions of ours, the local approximation was 0.014 eV (0.6% of their mean size) from canonical CCSD(T) on average, and at most 0.04 eV (3%), and bound every complex a little too weakly.", "charges_and_bond_orders": "Charges, Wiberg's bond orders (both in intrinsic atomic orbitals) and frontier levels are ωB97M-V's in SMD. Atoms are numbered by their lines in that point's own structure, and angles are in degrees.", "free_energies": "A free energy adds to each method's energy the zero-point and thermal terms of a rigid rotor and harmonic oscillator, with Grimme's free-rotor entropy for soft modes, at 1 mol/L. Each state is the lowest arrangement that was found for it, with no symmetry number or entropy of conformers, so values are for one bond. Changes of conformer and of hydrogen bonds, the moves of protons away from an intermediate's centre or within the reactants' and products' complexes, and a metal's uptake of water are all taken to be fast.", "barriers_and_rates": "The barrier is the largest rise in free energy along the path, from the separate reactants, their complex, or any intermediate that is reached before that rise's top. B3LYP-D4, with estimated thermal terms, judges which minima off the path are so reached. But where such a minimum seemed deep enough to raise the barrier, and its way in lay within about 30 kJ/mol of that top, ωB97M-V at 25 °C settles it for all methods. Every method's barrier is along the path that is lowest by ωB97M-V, which needn't be its own lowest. Rates are Eyring's, with no tunnelling or recrossing. The continuum is that of pure water at 25 °C at every temperature, which is a rough stand-in for a hot or concentrated bath, and its own entropy is counted in the energy. Bringing molecules together costs a gas's entropy here, so a barrier from the separate reactants probably grows too fast with temperature, by roughly 15 kJ/mol in 100 K, and these rates give no reliable activation energy."}, "known_errors": "These calculations missed their check against measurements, in every method. On 31 measured rates of molecules in water, ωB97M-V's barriers are 13 kJ/mol (17%) off on average, which is over a hundredfold in rate. It orders 49 of 53 clearly different pairs of molecules' rates rightly, but its differences are about as far off as the measured ones are large. Against 19 etch rates of Si, Ge and their compounds, each taken as one site's barrier, it's 27 kJ/mol (30%) off, and orders only 16 of 21 clear pairs rightly, so it doesn't predict selectivities. Its 22 activation energies are 30 kJ/mol (51%) too low on average. No molecule tested an oxidation, fluoride's attack on Si, or any bond of Si or Ge but Si–O, and nothing tested HfO₂, ZrO₂, a low-k film or any III–V compound but AlN. For Si–N bonds, ωB97M-V's barriers are 38 kJ/mol (40%) too low on average against six etch rates of silicon nitride, and they wrongly make it faster than silica in dilute HF. Water's own path also runs in such a bath, so a barrier above water's doesn't mean that this etchant slows the step. In our own tests, three new searches in place of the one, with an earlier and less thorough way of following them up, moved 102 barriers by 4 kJ/mol (6%) on average, 13 of them by over 10, and by at most 26. Converging and vibrating the structures again in a triple-zeta basis on every atom moved 21 smaller cases' barriers by 1.2 kJ/mol (1.4%) on average, and by at most 4. The forces leave out the grid's response. Adding it, on a finer grid, moved 34 structures' free energies by 0.3 kJ/mol on average (0.4% of a typical barrier), and by at most 3.", "separate_reactants": {"about": "The zero of every level is the cluster alone at 1 mol/L, and the etchant together with its waters at 1 mol/L, each in the continuum. That leaves out the coming together of C₄H₁₂N⁺ and OH⁻ from a dilute bath, whose free energy is +6 kJ/mol by ωB97M-V at 1 mol/L, from three waters round each.", "cluster": {"centre": "Si2", "centre's_charge": 1.84, "centre's_neighbours": [{"atoms": "Si2–N3", "group": "NH(Si), which leaves", "length_ang": 1.706, "bond_order": 0.78, "charge": -1.2, "hydrogen_bonds_accepted": 0}, {"atoms": "Si2–N1", "group": "NH₂", "length_ang": 1.695, "bond_order": 0.85, "charge": -1.05, "hydrogen_bonds_accepted": 0, "angle_from_the_leaving_atom": 111}, {"atoms": "Si2–O5", "group": "O(Si)", "length_ang": 1.646, "bond_order": 0.68, "charge": -1.02, "hydrogen_bonds_accepted": 0, "angle_from_the_leaving_atom": 103}, {"atoms": "Si2–O7", "group": "O(Si)", "length_ang": 1.642, "bond_order": 0.7, "charge": -1.02, "hydrogen_bonds_accepted": 0, "angle_from_the_leaving_atom": 114}], "highest_filled_eV": -9.885, "lowest_empty_eV": 0.832}, "etchant_with_its_waters": {"molecules": "C₄H₁₂N⁺ + OH⁻ + 3 H₂O", "highest_filled_eV": -9.823}}, "mechanism": "associative: the centre takes a new group, and the bond breaks afterwards", "lowest_path_found": [{"point": "the reactants' complex", "molecules": "Si₄H₁₂N₂O₂ + C₄H₁₂N⁺ + OH⁻ + 3 H₂O", "free_energy_at_25_C_kJ_per_mol": {"ωB97M-V": 31.1, "PBE0-D3(BJ)": 26.8, "r²SCAN-D4": 28.0, "LC-ωPBE-D3(BJ)": 32.3, "ωB97M-V in C-PCM": 30.8}, "energy_without_thermal_terms_by_ωB97M-V_kJ_per_mol": -44.0, "centre": "Si2", "centre's_charge": 1.83, "centre's_neighbours": [{"atoms": "Si2–N7", "group": "NH(Si), which leaves", "length_ang": 1.693, "bond_order": 0.82, "charge": -1.21, "hydrogen_bonds_accepted": 0}, {"atoms": "Si2–N1", "group": "NH₂", "length_ang": 1.718, "bond_order": 0.79, "charge": -1.02, "hydrogen_bonds_accepted": 1, "angle_from_the_leaving_atom": 111}, {"atoms": "Si2–O3", "group": "O(Si)", "length_ang": 1.637, "bond_order": 0.71, "charge": -1.01, "hydrogen_bonds_accepted": 0, "angle_from_the_leaving_atom": 106}, {"atoms": "Si2–O5", "group": "O(Si)", "length_ang": 1.643, "bond_order": 0.7, "charge": -1.0, "hydrogen_bonds_accepted": 1, "angle_from_the_leaving_atom": 112}]}, {"point": "saddle 1", "what": "Between the two ends of its descents, Si2–O9 forms.", "unstable_mode_per_cm": "88i", "that_mode_mostly_changes": ["Si2–O9"], "free_energy_at_25_C_kJ_per_mol": {"ωB97M-V": 43.7, "PBE0-D3(BJ)": 46.4, "r²SCAN-D4": 44.4, "LC-ωPBE-D3(BJ)": 46.4, "ωB97M-V in C-PCM": 45.6}, "energy_without_thermal_terms_by_ωB97M-V_kJ_per_mol": -33.6, "centre": "Si2", "centre's_charge": 1.81, "centre's_neighbours": [{"atoms": "Si2–N7", "group": "NH(Si), which leaves", "length_ang": 1.71, "bond_order": 0.77, "charge": -1.18, "hydrogen_bonds_accepted": 0}, {"atoms": "Si2–N1", "group": "NH₂", "length_ang": 1.73, "bond_order": 0.76, "charge": -1.0, "hydrogen_bonds_accepted": 1, "angle_from_the_leaving_atom": 118}, {"atoms": "Si2–O3", "group": "O(Si)", "length_ang": 1.66, "bond_order": 0.67, "charge": -1.01, "hydrogen_bonds_accepted": 0, "angle_from_the_leaving_atom": 101}, {"atoms": "Si2–O5", "group": "O(Si)", "length_ang": 1.643, "bond_order": 0.71, "charge": -1.0, "hydrogen_bonds_accepted": 0, "angle_from_the_leaving_atom": 114}, {"atoms": "Si2–O9", "group": "OH", "length_ang": 2.672, "bond_order": 0.11, "charge": -0.94, "hydrogen_bonds_accepted": 2, "angle_from_the_leaving_atom": 75}]}, {"point": "intermediate 1", "what": "an adduct", "molecules": "Si₄H₁₃N₂O₃⁻ + C₄H₁₂N⁺ + 3 H₂O", "free_energy_at_25_C_kJ_per_mol": {"ωB97M-V": -1.9, "PBE0-D3(BJ)": 3.3, "r²SCAN-D4": 2.2, "LC-ωPBE-D3(BJ)": 0.6, "ωB97M-V in C-PCM": -1.8}, "energy_without_thermal_terms_by_ωB97M-V_kJ_per_mol": -90.8, "centre": "Si2", "centre's_charge": 1.76, "centre's_neighbours": [{"atoms": "Si2–N7", "group": "NH(Si), which leaves", "length_ang": 1.741, "bond_order": 0.74, "charge": -1.17, "hydrogen_bonds_accepted": 0}, {"atoms": "Si2–N1", "group": "NH₂", "length_ang": 1.763, "bond_order": 0.72, "charge": -0.99, "hydrogen_bonds_accepted": 1, "angle_from_the_leaving_atom": 123}, {"atoms": "Si2–O3", "group": "O(Si)", "length_ang": 1.784, "bond_order": 0.51, "charge": -1.03, "hydrogen_bonds_accepted": 0, "angle_from_the_leaving_atom": 88}, {"atoms": "Si2–O5", "group": "O(Si)", "length_ang": 1.697, "bond_order": 0.63, "charge": -1.0, "hydrogen_bonds_accepted": 0, "angle_from_the_leaving_atom": 119}, {"atoms": "Si2–O16", "group": "OH", "length_ang": 1.823, "bond_order": 0.5, "charge": -0.85, "hydrogen_bonds_accepted": 2, "angle_from_the_leaving_atom": 88}], "imaginary_modes_counted_as_real_per_cm": ["21i"]}, {"point": "saddle 2", "what": "Between the two ends of its descents, Si2–N7 breaks, H30 moves from O9 to O16 and H45 moves from O16 to N7.", "unstable_mode_per_cm": "1053i", "that_mode_mostly_changes": ["N7–H45", "O16–H45"], "free_energy_at_25_C_kJ_per_mol": {"ωB97M-V": 32.9, "PBE0-D3(BJ)": 30.0, "r²SCAN-D4": 24.6, "LC-ωPBE-D3(BJ)": 33.0, "ωB97M-V in C-PCM": 26.4}, "energy_without_thermal_terms_by_ωB97M-V_kJ_per_mol": -45.4, "centre": "Si2", "centre's_charge": 1.77, "centre's_neighbours": [{"atoms": "Si2–N7", "group": "NH₂(Si), which leaves", "length_ang": 1.964, "bond_order": 0.47, "charge": -1.05, "hydrogen_bonds_accepted": 0}, {"atoms": "Si2–N1", "group": "NH₂", "length_ang": 1.748, "bond_order": 0.75, "charge": -1.01, "hydrogen_bonds_accepted": 1, "angle_from_the_leaving_atom": 89}, {"atoms": "Si2–O3", "group": "O(Si)", "length_ang": 1.692, "bond_order": 0.62, "charge": -1.0, "hydrogen_bonds_accepted": 0, "angle_from_the_leaving_atom": 86}, {"atoms": "Si2–O5", "group": "O(Si)", "length_ang": 1.768, "bond_order": 0.54, "charge": -1.03, "hydrogen_bonds_accepted": 0, "angle_from_the_leaving_atom": 177}, {"atoms": "Si2–O9", "group": "OH", "length_ang": 1.677, "bond_order": 0.71, "charge": -0.92, "hydrogen_bonds_accepted": 0, "angle_from_the_leaving_atom": 92}], "other_changing_bonds": [{"atoms": "N7–H45", "length_ang": 1.274, "bond_order": 0.45}, {"atoms": "O16–H30", "length_ang": 1.758, "bond_order": 0.1}, {"atoms": "O16–H45", "length_ang": 1.24, "bond_order": 0.41}]}, {"point": "the products' complex", "molecules": "Si₃H₈NO₃⁻ + C₄H₁₂N⁺ + SiH₅N + 3 H₂O", "free_energy_at_25_C_kJ_per_mol": {"ωB97M-V": -41.1, "PBE0-D3(BJ)": -37.7, "r²SCAN-D4": -42.0, "LC-ωPBE-D3(BJ)": -37.1, "ωB97M-V in C-PCM": -41.0}, "energy_without_thermal_terms_by_ωB97M-V_kJ_per_mol": -113.1, "centre": "Si2", "centre's_charge": 1.82, "centre's_neighbours": [{"atoms": "Si2–N7", "group": "NH₂(Si), which leaves", "length_ang": 3.713, "bond_order": 0, "charge": -1.02, "hydrogen_bonds_accepted": 1}, {"atoms": "Si2–N1", "group": "NH₂", "length_ang": 1.722, "bond_order": 0.76, "charge": -1.04, "hydrogen_bonds_accepted": 1}, {"atoms": "Si2–O3", "group": "O(Si)", "length_ang": 1.658, "bond_order": 0.68, "charge": -1.01, "hydrogen_bonds_accepted": 0}, {"atoms": "Si2–O5", "group": "O(Si)", "length_ang": 1.657, "bond_order": 0.67, "charge": -1.01, "hydrogen_bonds_accepted": 0}, {"atoms": "Si2–O15", "group": "O", "length_ang": 1.587, "bond_order": 0.95, "charge": -1.04, "hydrogen_bonds_accepted": 3}]}], "another_path": {"mechanism": "associative: the centre takes a new group, and the bond breaks afterwards", "points": ["the reactants' complex", "saddle 1", "intermediate 1", {"point": "saddle 3", "what": "Between the two ends of its descents, H26 moves from O15 to N7.", "unstable_mode_per_cm": "901i", "that_mode_mostly_changes": ["O15–H26", "N7–H26"], "free_energy_at_25_C_kJ_per_mol": {"ωB97M-V": 54.4, "PBE0-D3(BJ)": 53.9, "r²SCAN-D4": 48.0, "LC-ωPBE-D3(BJ)": 53.3, "ωB97M-V in C-PCM": 53.9}, "energy_without_thermal_terms_by_ωB97M-V_kJ_per_mol": -27.4, "centre": "Si2", "centre's_charge": 1.76, "centre's_neighbours": [{"atoms": "Si2–N7", "group": "NH₂(Si), which leaves", "length_ang": 1.938, "bond_order": 0.48, "charge": -1.02, "hydrogen_bonds_accepted": 0}, {"atoms": "Si2–N1", "group": "NH₂", "length_ang": 1.723, "bond_order": 0.82, "charge": -1.02, "hydrogen_bonds_accepted": 0, "angle_from_the_leaving_atom": 90}, {"atoms": "Si2–O3", "group": "O(Si)", "length_ang": 1.807, "bond_order": 0.51, "charge": -1.0, "hydrogen_bonds_accepted": 1, "angle_from_the_leaving_atom": 179}, {"atoms": "Si2–O5", "group": "O(Si)", "length_ang": 1.688, "bond_order": 0.63, "charge": -1.02, "hydrogen_bonds_accepted": 0, "angle_from_the_leaving_atom": 89}, {"atoms": "Si2–O9", "group": "OH", "length_ang": 1.688, "bond_order": 0.67, "charge": -0.88, "hydrogen_bonds_accepted": 1, "angle_from_the_leaving_atom": 87}], "other_changing_bonds": [{"atoms": "N7–H26", "length_ang": 1.228, "bond_order": 0.5}, {"atoms": "O15–H26", "length_ang": 1.305, "bond_order": 0.36}]}, {"point": "intermediate 2", "what": "an adduct", "molecules": "Si₄H₁₄N₂O₃ + C₄H₁₂N⁺ + OH⁻ + 2 H₂O", "free_energy_at_25_C_kJ_per_mol": {"ωB97M-V": 31.3, "PBE0-D3(BJ)": 33.6, "r²SCAN-D4": 29.7, "LC-ωPBE-D3(BJ)": 32.0, "ωB97M-V in C-PCM": 28.7}, "energy_without_thermal_terms_by_ωB97M-V_kJ_per_mol": -50.3, "centre": "Si2", "centre's_charge": 1.78, "centre's_neighbours": [{"atoms": "Si2–N7", "group": "NH₂(Si), which leaves", "length_ang": 2.064, "bond_order": 0.38, "charge": -0.95, "hydrogen_bonds_accepted": 0}, {"atoms": "Si2–N1", "group": "NH₂", "length_ang": 1.716, "bond_order": 0.82, "charge": -1.04, "hydrogen_bonds_accepted": 0, "angle_from_the_leaving_atom": 87}, {"atoms": "Si2–O3", "group": "O(Si)", "length_ang": 1.739, "bond_order": 0.56, "charge": -1.03, "hydrogen_bonds_accepted": 0, "angle_from_the_leaving_atom": 175}, {"atoms": "Si2–O5", "group": "O(Si)", "length_ang": 1.689, "bond_order": 0.62, "charge": -1.01, "hydrogen_bonds_accepted": 0, "angle_from_the_leaving_atom": 83}, {"atoms": "Si2–O16", "group": "OH", "length_ang": 1.666, "bond_order": 0.72, "charge": -0.92, "hydrogen_bonds_accepted": 0, "angle_from_the_leaving_atom": 90}]}, {"point": "saddle 4", "what": "Between the two ends of its descents, Si2–N7 breaks.", "unstable_mode_per_cm": "112i", "that_mode_mostly_changes": ["Si2–N7"], "free_energy_at_25_C_kJ_per_mol": {"ωB97M-V": 30.9, "PBE0-D3(BJ)": 35.8, "r²SCAN-D4": 30.4, "LC-ωPBE-D3(BJ)": 35.6, "ωB97M-V in C-PCM": 27.8}, "energy_without_thermal_terms_by_ωB97M-V_kJ_per_mol": -42.5, "note": "By ωB97M-V, with the thermal terms, it lies under a neighbouring minimum, and so is no barrier from that side.", "centre": "Si2", "centre's_charge": 1.82, "centre's_neighbours": [{"atoms": "Si2–N7", "group": "NH₂(Si), which leaves", "length_ang": 2.47, "bond_order": 0.19, "charge": -0.98, "hydrogen_bonds_accepted": 0}, {"atoms": "Si2–N1", "group": "NH₂", "length_ang": 1.703, "bond_order": 0.84, "charge": -1.04, "hydrogen_bonds_accepted": 0, "angle_from_the_leaving_atom": 82}, {"atoms": "Si2–O3", "group": "O(Si)", "length_ang": 1.691, "bond_order": 0.62, "charge": -1.02, "hydrogen_bonds_accepted": 0, "angle_from_the_leaving_atom": 176}, {"atoms": "Si2–O5", "group": "O(Si)", "length_ang": 1.66, "bond_order": 0.66, "charge": -1.01, "hydrogen_bonds_accepted": 0, "angle_from_the_leaving_atom": 78}, {"atoms": "Si2–O16", "group": "OH", "length_ang": 1.642, "bond_order": 0.76, "charge": -0.93, "hydrogen_bonds_accepted": 0, "angle_from_the_leaving_atom": 84}], "other_imaginary_modes_counted_as_real_per_cm": ["58i"]}, "the products' complex"]}, "other_minima": [{"point": "intermediate 3", "what": "an adduct", "molecules": "Si₄H₁₃N₂O₃⁻ + C₄H₁₂N⁺ + 3 H₂O", "free_energy_at_25_C_kJ_per_mol": {"ωB97M-V": -15.8, "PBE0-D3(BJ)": -11.9, "r²SCAN-D4": -16.5, "LC-ωPBE-D3(BJ)": -16.1, "ωB97M-V in C-PCM": -10.5}, "energy_without_thermal_terms_by_ωB97M-V_kJ_per_mol": -102.2, "centre": "Si2", "centre's_charge": 1.76, "centre's_neighbours": [{"atoms": "Si2–N7", "group": "NH(Si), which leaves", "length_ang": 1.742, "bond_order": 0.74, "charge": -1.17, "hydrogen_bonds_accepted": 0}, {"atoms": "Si2–N1", "group": "NH₃", "length_ang": 2.096, "bond_order": 0.35, "charge": -0.76, "hydrogen_bonds_accepted": 0, "angle_from_the_leaving_atom": 87}, {"atoms": "Si2–O3", "group": "O(Si)", "length_ang": 1.773, "bond_order": 0.51, "charge": -1.01, "hydrogen_bonds_accepted": 0, "angle_from_the_leaving_atom": 90}, {"atoms": "Si2–O5", "group": "O(Si)", "length_ang": 1.69, "bond_order": 0.64, "charge": -1.02, "hydrogen_bonds_accepted": 0, "angle_from_the_leaving_atom": 119}, {"atoms": "Si2–O17", "group": "O", "length_ang": 1.618, "bond_order": 0.85, "charge": -1.03, "hydrogen_bonds_accepted": 3, "angle_from_the_leaving_atom": 123}]}], "net_reaction": {"about": "That bond's reaction with the neutral reagent, between separate molecules in the continuum with no explicit water, each at 1 mol/L but for water, which is pure. Against eight measured equilibria, ωB97M-V's net reactions are 28 kJ/mol (109%) too favourable for the four in which HF replaces a borate's OH, and 6 (47%) off on average for the rest.", "smiles": "N[Si](N[SiH3])(O[SiH3])O[SiH3] + O >> N[SiH3] + N[Si](O)(O[SiH3])O[SiH3]", "free_energy_at_25_C_kJ_per_mol": {"ωB97M-V": -33.4, "PBE0-D3(BJ)": -29.7, "r²SCAN-D4": -36.4, "LC-ωPBE-D3(BJ)": -27.2, "CCSD(T)": -32.9, "ωB97M-V in C-PCM": -37.7}, "energy_without_thermal_terms_by_ωB97M-V_kJ_per_mol": -18.0}, "other_saddles_or_held_points": {"about": "These are the structures' own B3LYP-D4 energies, with no thermal terms, above the reactants' complex. None is on the paths above.", "list": [{"between": ["intermediate 3", "an adduct"], "is_a_saddle": true, "energy_kJ_per_mol": -18.1, "changing_bonds_ang": ["O–H 1.36", "O–H 1.10"]}, {"between": ["intermediate 1", "an adduct"], "is_a_saddle": true, "energy_kJ_per_mol": 2.3, "changing_bonds_ang": ["N–H 1.35", "O–H 1.17"]}, {"between": ["an adduct", "an adduct"], "is_a_saddle": true, "energy_kJ_per_mol": 9.2, "changing_bonds_ang": ["N–H 1.25", "O–H 1.27"]}, {"between": ["the products' complex", "an adduct"], "is_a_saddle": true, "energy_kJ_per_mol": 15.1, "changing_bonds_ang": ["Si–N 2.64"]}, {"between": ["an adduct", "an adduct"], "is_a_saddle": true, "energy_kJ_per_mol": 36.6, "changing_bonds_ang": ["Si–O 2.44", "O–H 1.03", "O–H 1.53"]}]}, "starts_in_the_search": 8521, "series": ["Si–NHSiH₃, with NH₂ or OSiH₃ on the centre, in which what changes is the number of OSiH₃ groups on the centre", "Si(OSiH₃)₂(NH₂)–NHSiH₃ with each etchant"], "structures_ang": {"the separate cluster": ["N -2.306 1.366 0.286", "Si -0.895 0.457 0.051", "N -1.250 -1.200 -0.150", "Si -0.404 -2.537 0.558", "O 0.185 0.458 1.293", "Si 1.678 0.960 1.764", "O -0.136 1.143 -1.232", "Si 0.898 0.785 -2.461", "H -2.970 1.105 1.011", "H -2.308 2.371 0.128", "H -2.029 -1.437 -0.765", "H -0.885 -3.776 -0.101", "H -0.645 -2.656 2.021", "H 1.062 -2.414 0.361", "H 2.256 -0.073 2.655", "H 2.553 1.147 0.580", "H 1.569 2.243 2.499", "H 1.756 1.967 -2.706", "H 1.743 -0.380 -2.103", "H 0.127 0.470 -3.688"], "the reactants' complex": ["N 2.871 0.291 2.237", "Si 1.864 0.530 0.866", "O 2.669 1.109 -0.437", "Si 3.207 1.042 -1.983", "O 1.260 -0.949 0.484", "Si 1.620 -2.517 0.127", "N 0.639 1.653 1.189", "Si 0.283 3.116 0.349", "O -0.976 0.865 3.402", "C -2.249 -1.628 -1.811", "N -1.989 -0.219 -2.252", "C -2.487 0.734 -1.207", "C -2.701 0.040 -3.545", "C -0.516 -0.024 -2.445", "O 1.103 -0.298 4.478", "O -1.518 -1.129 1.856", "O 0.050 -2.719 3.565", "H 3.358 1.113 2.595", "H 3.524 -0.494 2.215", "H 2.538 -0.060 -2.715", "H 2.909 2.331 -2.650", "H 4.673 0.813 -1.984", "H 2.228 -2.589 -1.224", "H 2.572 -3.064 1.123", "H 0.360 -3.292 0.146", "H -1.682 1.308 3.893", "H -1.018 3.625 0.851", "H 0.183 2.911 -1.118", "H 1.308 4.175 0.563", "H 0.030 1.456 2.012", "H -1.723 -1.798 -0.865", "H -3.329 -1.756 -1.675", "H -1.875 -2.308 -2.584", "H -1.944 0.544 -0.275", "H -3.561 0.563 -1.066", "H -2.305 1.757 -1.556", "H -2.329 -0.667 -4.295", "H -2.494 1.071 -3.855", "H -3.776 -0.102 -3.385", "H -0.336 1.010 -2.757", "H -0.169 -0.724 -3.214", "H -0.017 -0.227 -1.493", "H 1.760 -0.118 3.765", "H 0.273 0.188 4.153", "H -1.374 -0.322 2.473", "H -0.851 -1.011 1.161", "H -0.563 -2.293 2.924", "H 0.501 -1.939 3.966"], "saddle 1": ["N 0.200 1.441 -3.101", "Si 0.177 0.521 -1.637", "O 0.940 -0.873 -2.119", "Si 2.201 -1.874 -1.837", "O 1.136 1.107 -0.439", "Si 1.503 2.542 0.273", "N -1.325 -0.093 -1.099", "Si -2.032 -1.611 -1.513", "O -1.231 2.689 -0.962", "C 0.011 -2.103 1.778", "N 0.852 -1.363 2.772", "C 1.044 -2.205 3.996", "C 0.163 -0.085 3.145", "C 2.186 -1.053 2.161", "O -2.029 0.794 -4.655", "O -2.400 2.314 1.298", "O -3.276 2.432 -2.596", "H 1.039 1.322 -3.670", "H -0.009 2.432 -2.996", "H 2.589 -2.514 -3.119", "H 3.363 -1.125 -1.296", "H 1.821 -2.932 -0.869", "H 0.598 2.859 1.399", "H 1.534 3.659 -0.699", "H 2.873 2.379 0.828", "H -1.957 0.598 -0.699", "H -1.281 -2.762 -0.952", "H -2.118 -1.831 -2.984", "H -3.409 -1.631 -0.959", "H -0.892 3.588 -1.064", "H -0.957 -2.333 2.240", "H 0.531 -3.026 1.497", "H -0.131 -1.461 0.902", "H 1.661 -1.647 4.710", "H 0.059 -2.421 4.428", "H 1.545 -3.135 3.703", "H 0.018 0.506 2.235", "H 0.794 0.457 3.859", "H -0.806 -0.331 3.597", "H 2.022 -0.445 1.266", "H 2.785 -0.502 2.896", "H 2.675 -1.998 1.898", "H -2.223 -0.146 -4.523", "H -1.195 0.957 -4.128", "H -1.714 2.017 1.912", "H -1.902 2.495 0.416", "H -2.951 1.859 -3.318", "H -2.479 2.535 -1.976"], "intermediate 1": ["N 0.232 0.521 3.690", "Si 0.012 0.336 1.951", "O -1.189 -0.950 2.248", "Si -2.779 -1.023 1.931", "O -1.173 1.291 1.201", "Si -1.281 2.768 0.517", "N 0.918 -0.799 0.989", "Si 0.576 -2.476 0.871", "O 2.289 -1.219 4.373", "C -1.097 -1.123 -4.287", "N -0.556 -0.320 -3.142", "C 0.825 -0.796 -2.804", "C -1.448 -0.489 -1.949", "C -0.505 1.127 -3.529", "O 2.488 1.966 -0.757", "O 1.319 1.566 1.636", "O 3.710 0.556 2.636", "H -0.557 0.254 4.275", "H 0.641 1.386 4.039", "H -3.279 -2.350 2.387", "H -3.117 -0.905 0.488", "H -3.562 0.014 2.662", "H -2.707 3.009 0.179", "H -0.832 3.840 1.446", "H -0.484 2.872 -0.731", "H 2.023 1.827 0.110", "H -0.694 -2.829 0.185", "H 1.669 -3.069 0.042", "H 0.598 -3.211 2.166", "H 1.502 -0.641 4.136", "H -0.437 -0.986 -5.152", "H -1.123 -2.178 -3.989", "H -2.107 -0.764 -4.515", "H 1.201 -0.202 -1.964", "H 1.464 -0.664 -3.685", "H 0.769 -1.855 -2.527", "H -1.497 -1.554 -1.699", "H -1.024 0.071 -1.110", "H -2.445 -0.108 -2.202", "H 0.157 1.233 -4.396", "H -1.521 1.456 -3.779", "H -0.121 1.701 -2.679", "H 3.366 -0.125 3.252", "H 2.104 -2.072 3.952", "H 1.220 2.402 2.112", "H 1.774 2.058 -1.404", "H 1.794 -0.488 0.578", "H 2.887 0.942 2.250"], "saddle 2": ["N 1.977 -0.171 3.001", "Si 1.237 -0.268 1.420", "O 0.667 -1.715 0.754", "Si 1.416 -2.962 0.000", "O 2.824 -0.484 0.673", "Si 3.574 0.237 -0.574", "N -0.525 -0.115 2.273", "Si -1.474 -1.579 2.439", "O 0.969 1.113 0.506", "C -1.742 -0.735 -1.550", "N -1.265 -0.091 -2.817", "C -0.892 1.336 -2.544", "C -0.063 -0.828 -3.326", "C -2.354 -0.137 -3.844", "O -0.863 3.518 2.996", "O -1.580 1.821 1.097", "O 1.752 2.647 3.651", "H 1.470 -0.490 3.824", "H 2.957 -0.431 3.072", "H 2.474 -3.569 0.847", "H 0.375 -3.991 -0.255", "H 2.007 -2.577 -1.304", "H 2.775 0.236 -1.829", "H 3.952 1.648 -0.282", "H 4.833 -0.508 -0.852", "H -0.435 0.340 3.187", "H -0.716 -2.728 2.992", "H -2.111 -1.958 1.160", "H -2.573 -1.290 3.405", "H 0.063 1.493 0.564", "H -2.034 -1.767 -1.774", "H -0.925 -0.724 -0.823", "H -2.599 -0.167 -1.171", "H -0.535 1.786 -3.477", "H -1.781 1.862 -2.179", "H -0.105 1.347 -1.783", "H 0.262 -0.360 -4.263", "H 0.730 -0.763 -2.573", "H -0.343 -1.874 -3.498", "H -2.605 -1.186 -4.039", "H -1.991 0.346 -4.759", "H -3.226 0.398 -3.450", "H -1.449 3.403 3.758", "H -1.242 2.926 2.284", "H -1.174 0.793 1.659", "H -2.381 1.626 0.592", "H 0.833 2.896 3.407", "H 1.840 1.693 3.405"], "the products' complex": ["N -1.492 -0.680 2.991", "Si -1.231 0.178 1.520", "O -2.093 1.594 1.514", "Si -2.683 2.875 0.684", "O 0.352 0.665 1.587", "Si 1.277 1.981 1.913", "N 0.983 -2.547 2.729", "Si 2.506 -1.722 2.696", "O -2.916 0.239 -1.801", "C 2.182 0.824 -3.613", "N 1.259 0.390 -2.515", "C 2.059 -0.178 -1.382", "C 0.472 1.568 -2.026", "C 0.320 -0.657 -3.036", "O -1.552 -0.727 0.257", "O 0.017 -2.941 0.034", "O -3.509 -2.527 0.575", "H -1.343 -0.184 3.869", "H -2.342 -1.238 3.060", "H -1.841 3.191 -0.496", "H -2.701 4.051 1.589", "H -4.069 2.602 0.230", "H 1.306 2.250 3.373", "H 0.739 3.179 1.220", "H 2.654 1.719 1.436", "H 0.943 -3.385 3.311", "H 3.551 -2.700 3.093", "H 2.578 -0.554 3.617", "H 2.818 -1.228 1.334", "H -3.825 0.312 -1.479", "H 2.857 1.592 -3.215", "H 2.752 -0.048 -3.954", "H 1.580 1.232 -4.433", "H 2.749 0.594 -1.023", "H 1.371 -0.471 -0.584", "H 2.615 -1.049 -1.749", "H -0.107 1.973 -2.863", "H -0.197 1.227 -1.231", "H 1.172 2.319 -1.643", "H -0.340 -0.967 -2.220", "H -0.264 -0.223 -3.855", "H 0.912 -1.507 -3.395", "H -0.558 -2.132 0.053", "H -2.397 -0.110 -1.019", "H 0.420 -2.939 0.934", "H 0.139 -1.978 2.897", "H -2.789 -1.845 0.460", "H -4.332 -2.019 0.555"], "saddle 3": ["N -0.077 0.305 2.059", "Si 0.331 1.293 0.708", "O 2.052 1.397 1.250", "Si 3.112 0.246 1.725", "O 0.797 0.583 -0.751", "Si 1.973 0.881 -1.845", "N -1.514 1.225 0.117", "Si -1.964 2.255 -1.240", "O 0.201 2.974 0.642", "C -1.036 -4.376 -1.615", "N -0.570 -3.040 -1.121", "C 0.921 -3.054 -0.963", "C -0.958 -1.978 -2.106", "C -1.205 -2.750 0.206", "O -3.192 1.741 1.941", "O 2.879 3.949 1.042", "O -1.749 3.935 2.454", "H -1.715 0.252 -0.132", "H 0.529 0.207 2.867", "H 4.494 0.741 1.494", "H 2.966 -0.050 3.177", "H 2.930 -1.030 0.987", "H 2.184 2.338 -2.032", "H 1.559 0.283 -3.138", "H 3.269 0.271 -1.447", "H -2.308 1.455 1.025", "H -3.086 1.606 -1.967", "H -2.431 3.565 -0.734", "H -0.861 2.469 -2.205", "H 1.025 3.476 0.792", "H -0.745 -5.139 -0.884", "H -2.126 -4.345 -1.723", "H -0.561 -4.573 -2.584", "H 1.239 -2.075 -0.588", "H 1.188 -3.841 -0.249", "H 1.373 -3.255 -1.941", "H -2.051 -1.967 -2.194", "H -0.499 -2.219 -3.072", "H -0.589 -1.016 -1.738", "H -0.932 -3.550 0.904", "H -2.292 -2.714 0.072", "H -0.829 -1.787 0.571", "H -1.038 0.080 2.292", "H -3.109 1.077 2.641", "H 2.757 2.978 1.187", "H 3.020 4.320 1.926", "H -1.016 3.719 1.841", "H -2.347 3.139 2.348"], "intermediate 2": ["N -0.146 1.236 -3.220", "Si -0.093 1.193 -1.505", "O -0.215 2.922 -1.350", "Si -1.222 3.915 -0.548", "O 1.383 1.145 -0.687", "Si 2.383 2.338 -0.172", "N 0.216 -0.841 -1.656", "Si 1.878 -1.318 -2.085", "O -2.876 -1.408 -0.768", "C 1.469 -0.707 2.213", "N 0.199 -0.406 2.949", "C -0.164 1.035 2.748", "C 0.391 -0.676 4.410", "C -0.901 -1.276 2.420", "O -0.689 -4.387 -3.499", "O -1.440 0.910 -0.565", "O -1.857 -2.116 -3.018", "H -0.209 0.426 -3.827", "H -0.334 2.105 -3.709", "H -1.253 3.650 0.915", "H -0.745 5.311 -0.742", "H -2.620 3.841 -1.055", "H 1.767 3.186 0.879", "H 3.573 1.672 0.416", "H 2.839 3.206 -1.286", "H -1.148 -3.491 -3.340", "H 2.671 -1.495 -0.852", "H 1.816 -2.618 -2.802", "H 2.494 -0.322 -2.982", "H -2.519 -1.726 -1.681", "H 2.267 -0.079 2.626", "H 1.709 -1.768 2.350", "H 1.320 -0.476 1.154", "H 0.659 1.656 3.120", "H -1.084 1.243 3.306", "H -0.322 1.205 1.678", "H 0.658 -1.731 4.538", "H -0.547 -0.453 4.932", "H 1.197 -0.031 4.780", "H -1.030 -1.064 1.353", "H -1.823 -1.044 2.967", "H -0.620 -2.324 2.572", "H 0.014 -1.212 -0.722", "H -2.621 -2.098 -0.139", "H -1.893 0.033 -0.591", "H 0.258 -4.187 -3.467", "H -0.513 -1.285 -2.276", "H -2.277 -1.689 -3.779"], "saddle 4": ["N -0.172 1.398 -3.164", "Si -0.124 1.478 -1.463", "O -0.286 3.152 -1.283", "Si -1.220 4.155 -0.395", "O 1.347 1.299 -0.712", "Si 2.469 2.340 -0.123", "N 0.290 -0.944 -1.711", "Si 1.950 -1.303 -2.124", "O -2.893 -1.175 -1.005", "C 1.419 -0.693 2.069", "N 0.159 -0.517 2.861", "C -0.226 0.933 2.864", "C 0.383 -0.981 4.269", "C -0.939 -1.325 2.238", "O -0.582 -4.446 -2.856", "O -1.387 0.989 -0.536", "O -1.907 -2.226 -3.104", "H -0.478 2.214 -3.685", "H -0.253 0.542 -3.698", "H -1.142 3.839 1.056", "H -0.733 5.542 -0.603", "H -2.646 4.089 -0.811", "H 1.924 3.155 0.991", "H 3.597 1.526 0.389", "H 2.972 3.249 -1.183", "H -1.105 -3.581 -2.987", "H 2.778 -1.300 -0.898", "H 2.070 -2.649 -2.756", "H 2.474 -0.317 -3.097", "H -2.538 -1.624 -1.872", "H 2.217 -0.117 2.553", "H 1.674 -1.759 2.051", "H 1.246 -0.320 1.055", "H 0.593 1.509 3.312", "H -1.143 1.048 3.454", "H -0.394 1.249 1.829", "H 0.669 -2.039 4.244", "H -0.549 -0.850 4.831", "H 1.185 -0.378 4.711", "H -1.094 -0.970 1.214", "H -1.851 -1.188 2.831", "H -0.637 -2.379 2.237", "H 0.057 -1.267 -0.771", "H -2.797 -1.844 -0.312", "H -1.875 0.141 -0.714", "H 0.347 -4.188 -2.943", "H -0.422 -1.351 -2.343", "H -2.428 -2.115 -3.911"], "intermediate 3": ["N -2.093 -0.255 -0.667", "Si -0.114 -0.124 -1.344", "O 1.624 -0.004 -1.678", "Si 2.532 -0.120 -3.019", "O 0.096 -1.491 -0.372", "Si 1.452 -2.328 0.010", "N -0.069 1.447 -0.593", "Si 1.311 2.475 -0.553", "O -0.283 -2.804 -3.813", "C -0.745 -1.111 3.064", "N -0.338 0.261 3.512", "C 0.976 0.617 2.884", "C -1.375 1.257 3.088", "C -0.205 0.282 5.004", "O -0.677 1.783 -4.384", "O -3.128 -0.680 -3.620", "O -0.635 -0.370 -2.856", "H -2.186 -0.195 0.350", "H -2.484 -1.158 -0.944", "H 2.190 0.902 -4.045", "H 2.431 -1.456 -3.669", "H 3.956 0.086 -2.639", "H 2.431 -1.519 0.776", "H 2.129 -2.904 -1.178", "H 1.022 -3.457 0.878", "H 0.674 -2.934 -3.883", "H 0.868 3.740 0.105", "H 1.845 2.857 -1.887", "H 2.450 1.960 0.252", "H -2.699 0.463 -1.071", "H -0.811 -1.114 1.971", "H 0.018 -1.825 3.398", "H -1.716 -1.351 3.512", "H 0.851 0.599 1.796", "H 1.724 -0.120 3.198", "H 1.261 1.621 3.218", "H -2.333 0.977 3.542", "H -1.063 2.250 3.432", "H -1.447 1.240 1.996", "H -1.174 0.019 5.444", "H 0.095 1.291 5.313", "H 0.558 -0.449 5.295", "H -0.382 -1.872 -3.444", "H -2.173 -0.561 -3.316", "H -3.069 -0.789 -4.580", "H -0.623 0.965 -3.799", "H -0.914 1.839 -0.186", "H 0.243 2.059 -4.500"]}, "run_times": ["search by a learned potential (OrbMol-v2) plus a model of solvation (48 atoms): 1,554 s on 32 vCPUs (Intel Xeon).", "convergence of saddles, with the descents to their ends, by B3LYP-D4 in C-PCM water, in PySCF, 9 runs (48 atoms): 1,540 to 6,441 s each on 16 vCPUs (AMD EPYC, Intel Xeon).", "relaxation of the lowest candidates by B3LYP-D4 in C-PCM water, in PySCF, 5 runs (48 atoms): 1,533 to 2,843 s each on 16 vCPUs (AMD EPYC, Intel Xeon).", "vibrations by B3LYP-D4 in C-PCM water, in PySCF, 18 runs (48 atoms): 1,533 to 3,440 s each on 32 vCPUs (AMD EPYC, Intel Xeon).", "def2-TZVPD single points in PySCF, in four functionals in SMD water, and in ωB97M-V also in C-PCM and a vacuum, 12 runs (48 atoms): 1,008 to 1,910 s each on 16 vCPUs (AMD EPYC, Intel Xeon).", "search by a learned potential (OrbMol-v2) plus a model of solvation, 3 runs (16 to 28 atoms): 160 to 2,044 s each on 16 vCPUs (AMD EPYC).", "relaxation of the lowest candidates by B3LYP-D4 in C-PCM water, in PySCF, 2 runs (20 to 28 atoms): 224 to 419 s each on 8 vCPUs (AMD EPYC, Intel Xeon).", "vibrations by B3LYP-D4 in C-PCM water, in PySCF, 3 runs (16 to 28 atoms): 193 to 659 s each on 16 vCPUs (AMD EPYC, Intel Xeon).", "search by a learned potential (OrbMol-v2) plus a model of solvation, 2 runs (3 to 7 atoms): 10 to 22 s each on 4 vCPUs (AMD EPYC).", "relaxation of the lowest candidates by B3LYP-D4 in C-PCM water, in PySCF, 3 runs (3 to 16 atoms): 17 to 259 s each on 4 vCPUs (AMD EPYC).", "vibrations by B3LYP-D4 in C-PCM water, in PySCF, 2 runs (3 to 7 atoms): 7 to 32 s each on 4 vCPUs (AMD EPYC).", "def2-TZVPD single points in PySCF, in four functionals in SMD water, and in ωB97M-V also in C-PCM and a vacuum, 5 runs (3 to 28 atoms): 18 to 758 s each on 4 vCPUs (AMD EPYC)."]}